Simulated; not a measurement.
{"formula": "SrCuMnS3", "space_group": "P2_1/m", "property": "magnetic ground state among collinear orders", "method": {"name": "r²SCAN", "program": "dft", "known_error": "On metals of V to Ni other than oxides and halides in our tests, it told rightly whether a magnet has a net moment or is an antiferromagnet in 82 of 96, made strong magnets' net moments 14% too large on average, and gave moments to 13 of 22 that have no magnetic order. Its competing phases and elements may have used any of our builds. Put on one zero, their energies agreed within 0.13 meV per atom in nine of ten, but about one magnetic run in fifty ended in another state."}, "notes": ["The moments are spins alone, and a site's is that within a sphere whose radius is about 0.4 of its atom's shortest bond.", "A label such as S1 counts that element's sites, in the structure's order.", "Plain r²SCAN's moments in the antiferromagnetic metals that we tested were about right where the measured ones are large, but 1 to 2 μB too high where those are about 2 μB or less. Plain r²SCAN also gives moments, small or large, to many metals that have no magnetic order.", "Without a U, r²SCAN can turn an insulating sulfide or selenide with moments into a metal, as r²SCAN did GaV₄S₈ in our tests, though most such metals had no gap in HSE06 either."], "caution": "Some of these results are doubtful; see the notes after them.", "values": {"magnetic_order": "antiferromagnetic", "kind_of_order_is_decided_in_this_method": true, "net_moment_μB_per_formula_unit": 0.0, "site_moments_μB": {"Mn": [3.76, -3.76], "S1": [0.03, -0.03], "S2": [0.08, -0.08], "S3": [0.04, -0.04]}, "list_of_orders": [{"order": "the ground state's order (spins opposed in all of the Mn–Mn pairs at 3.67 Å, all at 6.57 Å and all at 6.75 Å)", "energy_meV_per_magnetic_atom": -3.6}, {"order": "spins opposed in all of the Mn–Mn pairs at 3.67 Å, none at 6.57 Å and none at 6.75 Å", "energy_meV_per_magnetic_atom": -3.6}, {"order": "spins opposed in all of the Mn–Mn pairs at 3.67 Å, none at 6.57 Å and all at 6.75 Å", "energy_meV_per_magnetic_atom": -2.1}, {"order": "spins opposed in all of the Mn–Mn pairs at 3.67 Å, all at 6.57 Å and none at 6.75 Å", "energy_meV_per_magnetic_atom": -1.5}, {"order": "parallel spins", "energy_meV_per_magnetic_atom": 0}]}, "structure": {"cell": {"a": 7.751, "b": 3.832, "c": 8.38, "beta": 107.5}, "sites": [["Sr", "2e", 0.2048, 0.25, 0.2433], ["Cu", "2e", 0.0861, 0.25, 0.5918], ["Mn", "2e", 0.6736, 0.25, 0.1499], ["S", "2e", 0.1076, 0.25, 0.8675], ["S", "2e", 0.5485, 0.25, 0.8556], ["S", "2e", 0.7628, 0.25, 0.4532]], "relaxed_in": "r²SCAN", "starting_structure": "a calculated one from the Alexandria database"}, "ground_state": {"method": "r²SCAN", "program": "dft", "energy_above_hull_meV_per_atom": 63}, "notes_on_the_results": {"notes": ["By their coarse meshes of k-points, the list's energies can be several meV off.", "Spins are opposed in all of the Mn–Mn pairs at 3.63 Å and in none at 3.83 Å. The spins form alternating (100) layers, 2.6 to 4.8 Å apart.", "This is the lowest state found from ten collinear starts. The list's distances and energies, per Mn, are from rougher runs with fewer k-points, on the structure relaxed from parallel spins. With the two compared states relaxed and with the full k-points, this state lies 6.2 meV per Mn below parallel spins. The list leaves out further states, from +7.8 up."]}}